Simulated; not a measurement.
{"formula": "In2ZrF6", "space_group": "P-3m1", "property": "spin–orbit splittings at the band edges", "method": {"name": "r²SCAN with spin–orbit coupling", "program": "dft", "known_error": "In our tests on 11 semiconductors with no atom heavier than tellurium, r²SCAN's split-off energies were typically 5% under the measured ones (in Carrier and Wei, arXiv:cond-mat/0403409), while its gaps are usually too narrow, and its spin splittings have had only one test against measurement (Sakano et al., arXiv:1205.3005)."}, "notes": ["The bands, and so the gap, were made self-consistent with spin–orbit coupling, with no atom moved.", "The crystal has an inversion, which with time reversal keeps every level twofold, so no band's spins are split.", "The remaining notes are on the crystal's structure and ground state.", "The gap of a halide in r²SCAN+rVV10 is typically 25 to 35% too narrow, by our tests."], "caution": "The crystal's structure or ground state is in some doubt; see the notes after the results.", "structure": {"cell": {"a": 5.74, "c": 6.372}, "sites": [["In", "2d", "1/3", "2/3", 0.4295], ["Zr", "1a", 0, 0, 0], ["F", "6i", 0.1642, 0.8358, 0.1847]], "relaxed_in": "r²SCAN+rVV10", "starting_structure": "a calculated one from the Alexandria database"}, "values": {"r²SCAN_gap_without_the_coupling_eV": 1.16, "r²SCAN_gap_with_the_coupling_eV": 1.15, "valence_top_at": "Γ", "conduction_bottom_at": "K", "valence_spin_splitting_meV": 0, "valence_spin_splitting_coefficient_α_eV_Å": 0, "conduction_spin_splitting_meV": 0, "conduction_spin_splitting_coefficient_α_eV_Å": 0}, "ground_state": {"method": "r²SCAN+rVV10", "program": "dft", "energy_above_hull_meV_per_atom": 69, "magnetic_order": "none"}, "notes_on_the_results": {"notes": ["Without the coupling, neither edge is a threefold level that lies clear of the other bands, so no split-off energy is given.", "The remaining notes are on the crystal's structure and ground state.", "The crystal's relaxation moved far from the starting structure."]}, "run_times": {"this_property": ["r²SCAN single point, 2 runs (9 atoms): 5 s (4×4×4 k-mesh) and 9 s (288 k-points) on 4 vCPUs (AMD EPYC).", "r²SCAN single point with band energies, 2 runs (9 atoms, 4×4×4 k-mesh): 6 s (bands at 16 k-points) and 14 s (bands at 76 k-points) on 4 vCPUs (AMD EPYC).", "r²SCAN+SOC single point with band energies (9 atoms, 4×4×4 k-mesh, with a search for the band edges over many further k-points): 7 s on 16 vCPUs (AMD EPYC).", "Together these used 4.1 vCPU-minutes."]}}